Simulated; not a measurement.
{"formula": "Sb8Te9", "space_group": "R-3m", "property": "Bader charges", "method": {"name": "r²SCAN+rVV10, with Bader's analysis of the density", "program": "our DFT code", "known_error": "In our tests on over 100 crystals, our DFT code's and VASP's mean charges of an element differed by 0.01 e in the median, and by about 0.3 e at most, in perchlorates, where our DFT code's match a calculation with all the electrons."}, "notes": ["Sites are numbered by element in the order of the structure's list, and are given only where an element's atoms differ by 0.05 e or more.", "A Bader charge is not an oxidation state: in a salt it's usually smaller, and in an alloy it also counts how the atoms share the space.", "Our own script averages the atoms' charges, and gives any maximum of the density on a bond between two like atoms of a non-metal or metalloid to those atoms.", "Electrons between the atoms, as in an electride, count as an atom's unless the density has a maximum there.", "The values leave out spin–orbit coupling."], "caution": "The crystal's structure or ground state is in some doubt; see the notes after the results.", "values": {"mean_charges_e": {"Sb": 0.45, "Te": -0.4}, "charges_of_unlike_sites_e": {"Sb1": 0.57, "Sb2": 0.04, "Sb3": 0.6, "Sb4": 0.59, "Te1": -0.5, "Te2": -0.34, "Te3": -0.49, "Te4": -0.35, "Te5": -0.36}, "mean_basin_volumes_Å3": {"Sb": 27.6, "Te": 36.9}}, "structure": {"cell": {"a": 4.294, "c": 103.923}, "sites": [["Sb", "6c", 0, 0, 0.1179], ["Sb", "6c", 0, 0, 0.174], ["Sb", "6c", 0, 0, 0.3523], ["Sb", "6c", 0, 0, 0.4133], ["Te", "3a", 0, 0, 0], ["Te", "6c", 0, 0, 0.0637], ["Te", "6c", 0, 0, 0.2344], ["Te", "6c", 0, 0, 0.2981], ["Te", "6c", 0, 0, 0.4676]], "relaxed_in": "r²SCAN+rVV10", "starting_structure": "a measured one from the Crystallography Open Database"}, "ground_state": {"method": "r²SCAN+rVV10", "program": "our DFT code", "energy_above_hull_meV_per_atom": 3, "magnetic_order": "none"}, "notes_on_the_results": {"notes": ["The remaining notes are on the crystal's structure and ground state.", "The ground state's bands, in r²SCAN+rVV10, touch or overlap only slightly, and that functional can close a real gap."]}, "run_times": {"this_property": ["Our DFT code, r²SCAN+rVV10 single point with Bader charges (17 atoms, 100 k-points): 18 s on 16 vCPUs (AMD EPYC)."]}}